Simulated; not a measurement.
{"formula": "MgRu2Al3", "space_group": "P4/mmm", "property": "optical response and colour of a metal", "method": {"name": "r²SCAN", "program": "dft", "known_error": "In our tests on 21 metals, its reflectance near 633 nm missed the measured one by 4 percentage points in the median, but by 19 to 28 in copper, TiN and AuAl₂, and in an earlier test by 38 in VN."}, "notes": ["The spectrum is that of independent particles, without local fields or spin–orbit coupling. The free electrons' damping isn't calculated, but taken as 0.1 eV. The transitions between bands are smeared by 0.1 eV, and their lifetimes, which would smooth peaks and dips, are left out.", "A reflectance is a flat surface's at normal incidence, and the colour is that of its mirror reflection in daylight. They and ε are means over polarisations. The film is free-standing and has that mean ε, and the sunlight is AM1.5G. The sphere is far smaller than the wavelength, and a value for a range is a mean over photon energy.", "The lowest plasmon is taken as the first energy at which ε₁ rises through zero with an ε₂ under 2, or under 5 if that zero is sharp. The strongest peak of energy loss can lie far higher. Over 8 eV ε₁ often grazes zero, so the plasmon can be many eV wide, and another zero could have counted. Its energy hasn't been tested against measurement."], "structure": {"cell": {"a": 3.077, "c": 9.318}, "sites": [["Mg", "1a", 0, 0, 0], ["Ru", "2g", 0, 0, 0.3377], ["Al", "1d", 0.5, 0.5, 0.5], ["Al", "2h", 0.5, 0.5, 0.2048]], "relaxed_in": "r²SCAN", "starting_structure": "a calculated one from the Alexandria database"}, "values": {"unscreened_plasma_energy_of_free_electrons_eV": 4.36, "least_unscreened_plasma_energy_over_polarisations_eV": 3.46, "polarisation_of_plasmon_and_onset": "across c", "lowest_plasmon_eV": 19.52, "interband_onset_eV": null, "reflectance_percent": {"450 nm": 45, "550 nm": 48, "633 nm": 47, "650 nm": 47}, "permittivity_at_633_nm": {"ε1": 9.5, "ε2": 19}, "interband_ε2": {"0.5 eV": 7.2, "0.75 eV": 8.0, "1 eV": 16, "1.25 eV": 15, "1.5 eV": 16, "2 eV": 19, "3 eV": 17, "5 eV": 7.9}, "colour_CIELAB": {"L*": 75, "a*": -2, "b*": 2, "C*": 3}, "sunlight_absorbed_by_an_opaque_piece_percent": 50, "daylight_through_a_10_nm_film_percent": 23, "width_of_hyperbolic_range_eV": 0.04, "absorption_of_a_small_sphere_in_water_um2_per_um3": {"400 to 700 nm": 12, "700 to 1350 nm": 6.3}, "mean_interband_ε2_from_800_to_2500_nm": 13}, "ground_state": {"method": "r²SCAN", "program": "dft", "energy_above_hull_meV_per_atom": 70, "magnetic_order": "none"}, "notes_on_the_results": {"notes": ["The free electrons' plasma energy is 4.36 eV (4.8 across c and 3.5 along c). The plasmon is given for light polarised across c, where the crystal conducts best. That polarisation's ε₁ first rises through zero at 1.13 eV, but with an ε₂ of 14 that is too damped to count as a plasmon. The lowest zero that is sharp, or has little loss, is the plasmon at 19.52 eV.", "Up to 8 eV, the mean ε₂ of the transitions between bands has a local peak of 19 at 2.2 eV. For light polarised across c, the ε₂ of the transitions between bands is already over 1 at 0.3 eV, the lowest energy that is looked at, so no onset is given. A clear window, in which it stays under 1 just above the plasmon, is looked for only where the plasmon lies under 5 eV.", "At 633 nm, depending on the polarisation, it reflects 46% across c and 51% along c, a contrast of 5 points.", "Between 0.5 and 5 eV, a small sphere of it in water absorbs with its most prominent peak at 1.22 eV, where its cross-section for each volume is 7.0 μm² per μm³ and ε is 2.1 + 12i for the polarisation that absorbs most. By 5 eV that cross-section has risen further, to 69. The sphere's plasmon needs ε₁ near −3.5 and a small ε₂.", "From 3.19 eV to 4.25 eV, ε₁ is negative for one polarisation and positive for another, and that is the widest of several such stretches. But to count as hyperbolic it has to be larger in size than ε₂ in both, and no such range is 0.05 eV wide. Within that stretch it comes nearest at 3.54 eV, where ε is 3.2 + 15i across c and −4.4 + 20i along c."]}, "run_times": {"this_property": ["r²SCAN single point with independent-particle optics (6 atoms, 726 k-points, 363-point k-mesh for the optics, 64 bands, k·p interpolation between the k-points): 33 s on 4 vCPUs (AMD EPYC)."]}}